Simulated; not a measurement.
{"formula": "YAgSe2", "space_group": "P-42_1m", "property": "piezoelectric response", "method": {"name": "r²SCAN, from the Berry phases and stresses of strained cells, the Born charges and the vibrations at Γ, at 0 K", "program": "dft", "known_error": "In our tests of r²SCAN on three crystals like wurtzite, d₃₃ was 2 to 20% from the measured one, and a soft crystal's coefficients, or those whose electrons' and atoms' parts largely cancel, can be much further off."}, "notes": ["The coefficients are the independent ones of one domain, in Voigt's notation, with x along a and y in the plane of a and b. e is for a held strain, and d for a free crystal. Both change sign in the inverted crystal.", "The remaining notes are on the crystal's structure and ground state.", "r²SCAN puts Cu's and Ag's filled d levels too high, so such a compound's gap is typically 0.6 to 1.1 eV too narrow, and can close."], "structure": {"cell": {"a": 6.781, "c": 4.281}, "sites": [["Ag", "2a", 0, 0, 0], ["Y", "2c", 0, 0.5, 0.2171], ["Se", "4e", 0.2015, 0.7015, 0.7245]], "relaxed_in": "r²SCAN", "starting_structure": "a calculated one from the Alexandria database"}, "values": {"largest_longitudinal_e_C_per_m2": 0.15, "largest_longitudinal_d_pC_per_N": 1.7, "largest_shear_d_pC_per_N": 10.6, "size_of_hydrostatic_d_pC_per_N": 0.0, "largest_longitudinal_g_mV_m_per_N": 11.3, "largest_thickness_coupling_k2_percent": 0.2, "largest_shear_thickness_coupling_k2_percent": 0.8, "largest_clamped_film_e31f_C_per_m2": 0.45, "largest_harvesting_figure_GPa": 1.4, "e_C_per_m2": {"e14": 0.02, "e36": -0.45}, "d_pC_per_N": {"d14": 0.8, "d36": -10.6}, "elastic_constants_GPa": {"C11": 92.2, "C12": 45.4, "C13": 43.4, "C33": 81.9, "C44": 28.9, "C66": 42.2}}, "ground_state": {"method": "r²SCAN", "program": "dft", "energy_above_hull_meV_per_atom": 0, "magnetic_order": "none"}, "notes_on_the_results": {"notes": ["The longitudinal e is largest in size along (x, y, z) = (0.58, 0.58, 0.58), at −0.15 C/m². Of that, −0.17 comes from the electrons with the atoms held, and +0.02 from the atoms' shifts.", "A plate's most nearly longitudinal thickness vibration has a coupling k² of up to 0.2%, with the plate's normal along (x, y, z) = (0.55, 0.55, 0.63). Along it, the static permittivity with the cell held is 17.1, and the stiffness against stretching is 102 GPa. A shear thickness vibration's k² is up to 0.8%, with the normal along (x, y, z) = (0.67, 0.00, 0.74). Its motion is along (x, y, z) = (0.00, 1.00, 0.00), with an e of 0.21 C/m² in size and a stiffness at zero field of 34.8 GPa. The static permittivity along that normal is 16.9.", "In a film that its substrate holds in the plane, the transverse coefficient e₃₁,f, which is the charge on its faces for a stretch in the plane, is up to 0.45 C/m² in size, with the film's normal along c. With that normal, e₃₁,f is −0.45 C/m² for a stretch along (x, y, z) = (0.71, 0.71, 0.00), against +0.45 for one across that. Of the −0.45, −0.26 comes from the electrons with the atoms held, and −0.19 from the atoms' shifts, to which the vibration at 147 cm⁻¹ (56% Y and 43% Se, by kinetic energy) gives −0.20. The harvesting figure e₃₁,f²/ε is up to 1.4 GPa, with the normal along c, where the film's relative permittivity is 16.6.", "In size, the largest longitudinal d is 1.7 pC/N, along (x, y, z) = (0.58, 0.58, 0.58). The largest voltage coefficient g of a plate with electrodes on its faces, which is d over the free crystal's permittivity, both along its normal, is 11.3 mV m/N, along (x, y, z) = (0.58, 0.58, 0.58). The largest shear coefficient of any cut is 10.6 pC/N in size, with the field along c, and the shear in the plane normal to the field. The crystal isn't polar, so an equal pressure on all sides gives no polarisation."]}, "run_times": {"this_property": ["r²SCAN DFPT Γ-point phonons, permittivity and Born charges with their ground state (8 atoms, 128 k-points, further k-points of its own for the field's response): 60 s on 16 vCPUs (Intel Xeon).", "r²SCAN single point with Berry-phase polarisation, 5 runs (8 atoms, 200 k-points): 26 to 45 s each on 4 vCPUs (Intel Xeon), summing to 3.0 min.", "Together these used 28 vCPU-minutes."]}}